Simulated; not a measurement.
{"material": "monolayer h-BN on Rh(110)", "family": "monolayer boron nitride on conductors", "design": {"channel": "h-BN", "contact": "Rh", "face": "(110)"}, "system": "monolayer h-BN on Rh(110)", "channel": "h-BN", "contact": "Rh", "contact_structure": "fcc", "contact_face": "(110)", "method": "One unstrained sheet on a slab of the contact, relaxed in r²SCAN+rVV10 by our DFT code, with 0.1 eV of Gaussian smearing, from a structure that the learned potential PET-MAD had chosen and relaxed. The Fermi level and the electrostatic potential are from r²SCAN+rVV10 single points in our DFT code. The work of separation is from r²SCAN+rVV10 single points on the whole and its two parts, in our DFT code. The free sheet's HSE06 band edges, from our DFT code, with corrections for spin–orbit coupling and the k-mesh from r²SCAN+rVV10 in VASP 6.6.1 (our patched build), are placed by the electrostatic potential at the sheet's innermost atoms. The values are the cells' weighted mean. The sheet can shift the work function even of this contact's underside, so that is taken from a single point on each bare slab, with the contact's atoms left in place, in r²SCAN+rVV10 in our DFT code. The change in the vacuum level is counted from that bare underside too, so it includes any change that the sheet makes by moving the contact's top atoms.", "check_against_measurements": {"summary": "Against published spectra on nine clean conductors (graphite, and faces of Cu, Ni, Pt, Ir, Rh and Ru, such as those of Fernandez et al.), the hole barriers were all too low, by 0.49 eV on average. The change from one contact to another was 0.40 eV off (root mean square), against 0.93 for predicting no change, or 0.39 against 0.52 without Ni. Rh counts at the upper of its two bands, and Ru at an upper band that was read by eye from a figure of Brugger et al. (2008). With the value that they state, the change is 1.14 eV off, against 1.44. A tenth measured contact gave no result. The other properties, the metallic compounds and the layered conductors but graphite weren't compared. These figures are from single relaxations, with no second start close to the contact.", "properties": {"hole barrier": {"bar": "missed, with an error in a change of 1.14 eV if Ru counts at its source's own value, against a bar of 0.40 and 1.44 for predicting no change, though the least resolved change rests on the 0.40 eV that its upper band gives", "least_change_taken_as_resolved": "0.4 eV"}}}, "known_limit": "A grown sheet's large moiré, with its tightly and loosely bound regions, isn't represented. Free h-BN's calculated conduction edge lies at Γ and near the vacuum level, so it is probably a diffuse state outside the sheet, which a contact would move. It was shifted rigidly all the same. The barrier to the sheet's own band at K is about 0.5 eV higher. The relaxation finds one minimum, from a learned potential's choice, though the sheet may have both a close one and a distant one.", "limits": "This is an ideal, clean and static contact to an undoped sheet, unlike a metal that is evaporated straight onto one. The free sheet's edges are moved rigidly, which leaves out the contact's screening of the gap and the mixing of their states. Barriers read from transistors can be far lower. Only pure Fe, Co and Ni have spin, and no charge density wave is looked for, though a contact's free top layer can relax into one. A thin slab's work function and the change in its vacuum level swing with its thickness, and the sheet can settle differently on each slab. Here the two slabs' changes are 0.19 eV apart (4.2% of the work function).", "caution": "Some of these results are doubtful; see the notes after them.", "definitions": "The electron barrier is the sheet's conduction edge less the Fermi level, and the hole barrier the Fermi level less its valence edge. The spacing is between the two facing planes of atoms. The work of separation parts the two without letting either relax.", "free_sheet": {"structure": "honeycomb", "lattice_A": [2.499, 2.499], "ionisation_energy_eV": 6.576, "electron_affinity_eV": 0.955}, "values": {"electron_barrier_eV": 2.322, "hole_barrier_eV": 3.299, "work_function_of_slab_underside_eV": 4.598, "vacuum_level_change_on_adding_sheet_eV": -0.954, "rigid_work_of_separation_J_per_m2": 0.949, "spacing_between_outer_planes_A": 2.442}, "cells": [{"contact_thickness": "6 planes", "contact_strains": [0.0103, -0.0101], "area_A2": 81.15, "weight": 0.5, "values": {"electron_barrier_eV": 2.288, "hole_barrier_eV": 3.333, "work_function_of_slab_underside_eV": 4.462, "vacuum_level_change_on_adding_sheet_eV": -0.858, "rigid_work_of_separation_J_per_m2": 0.993, "spacing_between_outer_planes_A": 2.442}, "largest_force_eV_per_A": 0.009, "structure_from_learned_potential": {"cell_A": [[-7.498, 0.0, 0.0], [3.749, -10.823, 0.0], [0.0, 0.0, 23.174]], "symbols": ["B", "N", "B", "N", "B", "N", "B", "N", "B", "N", "B", "N", "B", "N", "B", "N", "B", "N", "B", "N", "B", "N", "B", "N", "B", "N", "B", "N", "B", "N", "Rh", "Rh", "Rh", "Rh", "Rh", "Rh", "Rh", "Rh", "Rh", "Rh", "Rh", "Rh", "Rh", "Rh", "Rh", "Rh", "Rh", "Rh", "Rh", "Rh", "Rh", "Rh", "Rh", "Rh", "Rh", "Rh", "Rh", "Rh", "Rh", "Rh", "Rh", "Rh", "Rh", "Rh", "Rh", "Rh", "Rh", "Rh", "Rh", "Rh", "Rh", "Rh", "Rh", "Rh", "Rh", "Rh", "Rh", "Rh"], "positions_A": [[-3.118, -13.399, 15.934], [-3.125, -11.971, 16.173], [-4.38, -11.255, 16.15], [-4.382, -9.81, 16.13], [-5.628, -9.088, 16.039], [-5.628, -7.652, 15.895], [-6.867, -6.941, 15.687], [-6.874, -5.475, 15.691], [-0.641, -13.399, 15.934], [-0.634, -11.972, 16.173], [-1.879, -11.251, 16.174], [-1.879, -9.813, 16.098], [-3.127, -9.11, 15.945], [-3.127, -7.662, 15.773], [-4.39, -6.941, 15.687], [-4.382, -5.475, 15.69], [-5.628, -4.732, 15.723], [-5.628, -3.316, 15.95], [1.87, -13.378, 15.848], [1.87, -11.975, 16.139], [0.622, -11.256, 16.149], [0.625, -9.81, 16.126], [-0.631, -9.11, 15.943], [-0.631, -7.662, 15.772], [-1.879, -6.917, 15.717], [-1.879, -5.481, 15.773], [-3.118, -4.748, 15.63], [-3.13, -3.279, 15.749], [-0.64, -4.748, 15.629], [-0.629, -3.279, 15.747], [-3.74, 0.01, 13.54], [-0.011, 0.011, 13.541], [-3.685, -2.742, 13.561], [-0.066, -2.742, 13.561], [-3.827, -5.406, 13.524], [0.078, -5.406, 13.523], [-3.686, -8.075, 13.567], [-0.064, -8.072, 13.568], [-1.876, -9.49, 12.25], [1.874, -9.461, 12.284], [-5.625, -1.362, 12.298], [-1.875, -1.343, 12.256], [-5.624, -4.032, 12.223], [-1.876, -4.081, 12.236], [1.874, -6.799, 12.216], [-1.875, -6.748, 12.233], [-3.749, -8.117, 10.966], [0.0, -8.117, 10.966], [3.749, -10.823, 10.966], [0.0, -10.823, 10.966], [0.0, -2.706, 10.966], [-3.749, -2.706, 10.966], [0.0, -5.411, 10.966], [-3.749, -5.411, 10.966], [1.875, -6.764, 9.556], [-1.875, -6.764, 9.556], [1.875, -9.47, 9.556], [-1.875, -9.47, 9.556], [-1.875, -1.353, 9.556], [-5.624, -1.353, 9.556], [-1.875, -4.059, 9.556], [-5.624, -4.059, 9.556], [0.0, -5.411, 8.203], [-3.749, -5.411, 8.203], [0.0, -8.117, 8.203], [-3.749, -8.117, 8.203], [-3.749, 0.0, 8.203], [0.0, 0.0, 8.203], [-3.749, -2.706, 8.203], [0.0, -2.706, 8.203], [-1.875, -4.059, 7.0], [-5.624, -4.059, 7.0], [-1.875, -6.764, 7.0], [1.875, -6.764, 7.0], [-1.875, -9.47, 7.0], [1.875, -9.47, 7.0], [-5.624, -1.353, 7.0], [-1.875, -1.353, 7.0]]}, "structure_after_dft": {"cell_A": [[-7.498, 0.0, 0.0], [3.749, -10.823, 0.0], [0.0, 0.0, 23.174]], "symbols": ["B", "N", "B", "N", "B", "N", "B", "N", "B", "N", "B", "N", "B", "N", "B", "N", "B", "N", "B", "N", "B", "N", "B", "N", "B", "N", "B", "N", "B", "N", "Rh", "Rh", "Rh", "Rh", "Rh", "Rh", "Rh", "Rh", "Rh", "Rh", "Rh", "Rh", "Rh", "Rh", "Rh", "Rh", "Rh", "Rh", "Rh", "Rh", "Rh", "Rh", "Rh", "Rh", "Rh", "Rh", "Rh", "Rh", "Rh", "Rh", "Rh", "Rh", "Rh", "Rh", "Rh", "Rh", "Rh", "Rh", "Rh", "Rh", "Rh", "Rh", "Rh", "Rh", "Rh", "Rh", "Rh", "Rh"], "positions_A": [[-3.11, -13.402, 15.951], [-3.119, -11.974, 16.207], [-4.375, -11.261, 16.215], [-4.375, -9.816, 16.189], [-5.622, -9.091, 16.103], [-5.622, -7.655, 15.95], [-6.858, -6.95, 15.716], [-6.87, -5.485, 15.667], [-0.636, -13.401, 15.95], [-0.626, -11.974, 16.206], [-1.872, -11.251, 16.226], [-1.872, -9.808, 16.2], [-3.12, -9.113, 16.023], [-3.124, -7.677, 15.784], [-4.385, -6.95, 15.715], [-4.373, -5.485, 15.667], [-5.622, -4.741, 15.726], [-5.622, -3.326, 15.976], [1.876, -13.382, 15.888], [1.877, -11.984, 16.222], [0.63, -11.261, 16.215], [0.63, -9.815, 16.19], [-0.625, -9.113, 16.023], [-0.622, -7.677, 15.784], [-1.873, -6.929, 15.741], [-1.873, -5.49, 15.786], [-3.11, -4.751, 15.619], [-3.126, -3.281, 15.755], [-0.636, -4.751, 15.618], [-0.62, -3.281, 15.755], [-3.742, 0.006, 13.48], [-0.007, 0.006, 13.479], [-3.694, -2.726, 13.504], [-0.055, -2.726, 13.505], [-3.811, -5.4, 13.482], [0.062, -5.399, 13.482], [-3.692, -8.085, 13.508], [-0.056, -8.086, 13.508], [-1.874, -9.478, 12.22], [1.874, -9.458, 12.259], [-5.624, -1.359, 12.265], [-1.874, -1.349, 12.229], [-5.624, -4.046, 12.206], [-1.875, -4.074, 12.205], [1.875, -6.784, 12.191], [-1.874, -6.755, 12.212], [-3.749, -8.117, 10.93], [0.0, -8.117, 10.93], [3.749, -10.823, 10.93], [0.0, -10.823, 10.93], [0.0, -2.706, 10.93], [-3.749, -2.706, 10.93], [0.0, -5.411, 10.93], [-3.749, -5.411, 10.93], [1.875, -6.764, 9.541], [-1.875, -6.764, 9.541], [1.875, -9.47, 9.541], [-1.875, -9.47, 9.541], [-1.875, -1.353, 9.541], [-5.624, -1.353, 9.541], [-1.875, -4.059, 9.541], [-5.624, -4.059, 9.541], [0.0, -5.411, 8.199], [-3.749, -5.411, 8.199], [0.0, -8.117, 8.199], [-3.749, -8.117, 8.199], [-3.749, 0.0, 8.199], [0.0, 0.0, 8.199], [-3.749, -2.706, 8.199], [0.0, -2.706, 8.199], [-1.875, -4.059, 6.991], [-5.624, -4.059, 6.991], [-1.875, -6.764, 6.991], [1.875, -6.764, 6.991], [-1.875, -9.47, 6.991], [1.875, -9.47, 6.991], [-5.624, -1.353, 6.991], [-1.875, -1.353, 6.991]]}}, {"contact_thickness": "7 planes", "contact_strains": [0.0103, -0.0101], "area_A2": 81.15, "weight": 0.5, "values": {"electron_barrier_eV": 2.355, "hole_barrier_eV": 3.265, "work_function_of_slab_underside_eV": 4.734, "vacuum_level_change_on_adding_sheet_eV": -1.051, "rigid_work_of_separation_J_per_m2": 0.905, "spacing_between_outer_planes_A": 2.442}, "largest_force_eV_per_A": 0.006, "structure_from_learned_potential": {"cell_A": [[-7.498, 0.0, 0.0], [3.749, -10.823, 0.0], [0.0, 0.0, 24.548]], "symbols": ["B", "N", "B", "N", "B", "N", "B", "N", "B", "N", "B", "N", "B", "N", "B", "N", "B", "N", "B", "N", "B", "N", "B", "N", "B", "N", "B", "N", "B", "N", "Rh", "Rh", "Rh", "Rh", "Rh", "Rh", "Rh", "Rh", "Rh", "Rh", "Rh", "Rh", "Rh", "Rh", "Rh", "Rh", "Rh", "Rh", "Rh", "Rh", "Rh", "Rh", "Rh", "Rh", "Rh", "Rh", "Rh", "Rh", "Rh", "Rh", "Rh", "Rh", "Rh", "Rh", "Rh", "Rh", "Rh", "Rh", "Rh", "Rh", "Rh", "Rh", "Rh", "Rh", "Rh", "Rh", "Rh", "Rh", "Rh", "Rh", "Rh", "Rh", "Rh", "Rh", "Rh", "Rh"], "positions_A": [[-6.866, -10.686, 17.294], [-6.872, -9.26, 17.543], [-8.127, -8.541, 17.524], [-8.13, -7.095, 17.527], [-9.376, -6.375, 17.436], [-9.376, -4.938, 17.278], [-10.614, -4.231, 17.061], [-10.621, -2.764, 17.048], [-4.388, -10.686, 17.291], [-4.381, -9.259, 17.538], [-5.627, -8.54, 17.548], [-5.626, -7.101, 17.48], [-6.875, -6.398, 17.333], [-6.874, -4.951, 17.145], [-8.138, -4.231, 17.06], [-8.131, -2.764, 17.048], [-9.376, -2.019, 17.082], [-9.376, -0.605, 17.31], [-1.878, -10.665, 17.209], [-1.878, -9.262, 17.501], [-3.126, -8.542, 17.519], [-3.123, -7.096, 17.522], [-4.378, -6.398, 17.331], [-4.379, -4.95, 17.145], [-5.627, -4.205, 17.09], [-5.627, -2.77, 17.144], [-6.865, -2.037, 16.992], [-6.876, -0.568, 17.108], [-4.388, -2.037, 16.991], [-4.377, -0.567, 17.106], [-3.802, -0.031, 14.93], [0.052, -0.031, 14.931], [-3.682, -2.697, 14.885], [-0.066, -2.697, 14.886], [-3.802, -5.369, 14.941], [0.052, -5.372, 14.94], [-3.74, -8.111, 14.908], [-0.01, -8.111, 14.909], [-1.874, -9.461, 13.63], [1.874, -9.478, 13.673], [-5.624, -1.372, 13.606], [-1.874, -1.329, 13.592], [-5.624, -4.049, 13.605], [-1.875, -4.093, 13.586], [1.874, -6.784, 13.626], [-1.875, -6.757, 13.661], [-3.749, -8.117, 12.294], [0.0, -8.117, 12.294], [3.749, -10.823, 12.294], [0.0, -10.823, 12.294], [0.0, -2.706, 12.294], [-3.749, -2.706, 12.294], [0.0, -5.411, 12.294], [-3.749, -5.411, 12.294], [1.875, -6.764, 10.939], [-1.875, -6.764, 10.939], [1.875, -9.47, 10.939], [-1.875, -9.47, 10.939], [-1.875, -1.353, 10.939], [-5.624, -1.353, 10.939], [-1.875, -4.059, 10.939], [-5.624, -4.059, 10.939], [0.0, -5.411, 9.579], [-3.749, -5.411, 9.579], [0.0, -8.117, 9.579], [-3.749, -8.117, 9.579], [-3.749, 0.0, 9.579], [0.0, 0.0, 9.579], [-3.749, -2.706, 9.579], [0.0, -2.706, 9.579], [-1.875, -4.059, 8.228], [-5.624, -4.059, 8.228], [-1.875, -6.764, 8.228], [1.875, -6.764, 8.228], [-1.875, -9.47, 8.228], [1.875, -9.47, 8.228], [-5.624, -1.353, 8.228], [-1.875, -1.353, 8.228], [-3.749, -2.706, 7.0], [0.0, -2.706, 7.0], [-3.749, -5.411, 7.0], [0.0, -5.411, 7.0], [-3.749, -8.117, 7.0], [0.0, -8.117, 7.0], [0.0, 0.0, 7.0], [-3.749, 0.0, 7.0]]}, "structure_after_dft": {"cell_A": [[-7.498, 0.0, 0.0], [3.749, -10.823, 0.0], [0.0, 0.0, 24.548]], "symbols": ["B", "N", "B", "N", "B", "N", "B", "N", "B", "N", "B", "N", "B", "N", "B", "N", "B", "N", "B", "N", "B", "N", "B", "N", "B", "N", "B", "N", "B", "N", "Rh", "Rh", "Rh", "Rh", "Rh", "Rh", "Rh", "Rh", "Rh", "Rh", "Rh", "Rh", "Rh", "Rh", "Rh", "Rh", "Rh", "Rh", "Rh", "Rh", "Rh", "Rh", "Rh", "Rh", "Rh", "Rh", "Rh", "Rh", "Rh", "Rh", "Rh", "Rh", "Rh", "Rh", "Rh", "Rh", "Rh", "Rh", "Rh", "Rh", "Rh", "Rh", "Rh", "Rh", "Rh", "Rh", "Rh", "Rh", "Rh", "Rh", "Rh", "Rh", "Rh", "Rh", "Rh", "Rh"], "positions_A": [[-6.859, -10.688, 17.314], [-6.868, -9.263, 17.586], [-8.124, -8.547, 17.596], [-8.125, -7.101, 17.593], [-9.371, -6.378, 17.505], [-9.371, -4.943, 17.334], [-10.608, -4.24, 17.09], [-10.619, -2.775, 17.03], [-4.384, -10.688, 17.314], [-4.375, -9.263, 17.585], [-5.622, -8.541, 17.611], [-5.622, -7.097, 17.586], [-6.87, -6.402, 17.414], [-6.872, -4.966, 17.161], [-8.134, -4.24, 17.09], [-8.124, -2.775, 17.031], [-9.371, -2.03, 17.091], [-9.371, -0.615, 17.339], [-1.873, -10.668, 17.249], [-1.873, -9.271, 17.589], [-3.12, -8.547, 17.596], [-3.119, -7.101, 17.593], [-4.374, -6.402, 17.414], [-4.371, -4.966, 17.161], [-5.622, -4.218, 17.117], [-5.622, -2.78, 17.152], [-6.859, -2.04, 16.976], [-6.874, -0.569, 17.114], [-4.385, -2.04, 16.976], [-4.37, -0.569, 17.114], [-3.793, -0.013, 14.882], [0.043, -0.013, 14.882], [-3.698, -2.688, 14.855], [-0.05, -2.689, 14.855], [-3.792, -5.378, 14.888], [0.044, -5.379, 14.889], [-3.743, -8.111, 14.851], [-0.006, -8.111, 14.851], [-1.874, -9.468, 13.591], [1.874, -9.475, 13.635], [-5.624, -1.367, 13.574], [-1.874, -1.343, 13.568], [-5.623, -4.052, 13.583], [-1.875, -4.079, 13.555], [1.874, -6.771, 13.585], [-1.874, -6.752, 13.633], [-3.749, -8.117, 12.265], [0.0, -8.117, 12.265], [3.749, -10.823, 12.265], [0.0, -10.823, 12.265], [0.0, -2.706, 12.265], [-3.749, -2.706, 12.265], [0.0, -5.411, 12.265], [-3.749, -5.411, 12.265], [1.875, -6.764, 10.916], [-1.875, -6.764, 10.916], [1.875, -9.47, 10.916], [-1.875, -9.47, 10.916], [-1.875, -1.353, 10.916], [-5.624, -1.353, 10.916], [-1.875, -4.059, 10.916], [-5.624, -4.059, 10.916], [0.0, -5.411, 9.568], [-3.749, -5.411, 9.568], [0.0, -8.117, 9.568], [-3.749, -8.117, 9.568], [-3.749, 0.0, 9.568], [0.0, 0.0, 9.568], [-3.749, -2.706, 9.568], [0.0, -2.706, 9.568], [-1.875, -4.059, 8.22], [-5.624, -4.059, 8.22], [-1.875, -6.764, 8.22], [1.875, -6.764, 8.22], [-1.875, -9.47, 8.22], [1.875, -9.47, 8.22], [-5.624, -1.353, 8.22], [-1.875, -1.353, 8.22], [-3.749, -2.706, 6.99], [0.0, -2.706, 6.99], [-3.749, -5.411, 6.99], [0.0, -5.411, 6.99], [-3.749, -8.117, 6.99], [0.0, -8.117, 6.99], [0.0, 0.0, 6.99], [-3.749, 0.0, 6.99]]}}], "notes_on_the_results": {"notes": ["in the first cell, the atoms of the sheet's lowest plane lie from 2.12 to 2.73 Å over the contact's top plane, and the barriers are means over places that differ by up to 0.48 eV", "in the second cell, the atoms of the sheet's lowest plane lie from 2.11 to 2.74 Å over the contact's top plane, and the barriers are means over places that differ by up to 0.50 eV", "some of the sheet's atoms lie about a bond's length from the contact's, so mixed states may lie in its gap"]}, "run_times": ["starting structure from the learned potential PET-MAD, 2 runs (78 to 86 atoms): 70 to 97 s each on 16 vCPUs (AMD EPYC, Intel Xeon).", "r²SCAN+rVV10 relaxation in our DFT code, 2 runs (78 to 86 atoms): 286 to 674 s each on 16 vCPUs (AMD EPYC, Intel Xeon).", "r²SCAN+rVV10 single point in our DFT code, 2 runs (78 to 86 atoms): 138 to 157 s each on 60 vCPUs (AMD EPYC, Intel Xeon).", "r²SCAN+rVV10 single points on the whole and its two parts in our DFT code, 2 runs (78 to 86 atoms): 106 to 135 s each on 16 vCPUs (AMD EPYC).", "single point in r²SCAN+rVV10, in our DFT code (48 atoms): 96 s on 8 vCPUs (AMD EPYC).", "single point in r²SCAN+rVV10, in our DFT code (56 atoms): 228 s on 16 vCPUs (Intel Xeon)."]}